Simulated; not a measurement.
{"formula": "Li2Ba2UO6", "space_group": "R-3m", "property": "Bader charges", "method": {"name": "r²SCAN, with Bader's analysis of the density", "program": "our DFT code", "known_error": "In our tests on over 100 crystals, our DFT code's and VASP's mean charges of an element differed by 0.01 e in the median, and by about 0.3 e at most, in perchlorates, where our DFT code's match a calculation with all the electrons."}, "notes": ["A Bader charge is not an oxidation state: in a salt it's usually smaller, and in an alloy it also counts how the atoms share the space.", "Our own script averages the atoms' charges, and gives any maximum of the density on a bond between two like atoms of a non-metal or metalloid to those atoms.", "The values leave out spin–orbit coupling.", "The remaining notes are on the crystal's structure and ground state.", "Where empty 5f levels set the gap, that in r²SCAN can be far narrower than a hybrid functional's, and we haven't tested it against measurement.", "With spin–orbit coupling a gap in r²SCAN is usually too narrow, so it needn't be nearer the real one than the gap without."], "structure": {"cell": {"a": 5.937, "c": 16.151}, "sites": [["Li", "6c", 0, 0, 0.425], ["Ba", "6c", 0, 0, 0.225], ["U", "3a", 0, 0, 0], ["O", "18h", 0.1584, 0.8416, 0.0801]], "relaxed_in": "r²SCAN", "starting_structure": "a calculated one from the Alexandria database"}, "values": {"mean_charges_e": {"Li": 0.88, "Ba": 1.6, "U": 2.92, "O": -1.31}, "mean_basin_volumes_Å3": {"Li": 3.1, "Ba": 24.5, "U": 13.8, "O": 15.9}}, "ground_state": {"method": "r²SCAN", "program": "our DFT code", "energy_above_hull_meV_per_atom": 35, "magnetic_order": "none"}, "run_times": {"this_property": ["Our DFT code, r²SCAN single point with Bader charges (11 atoms, 245 k-points): 15 s on 4 vCPUs (Intel Xeon)."]}}